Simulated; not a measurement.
{"formula": "BaNbO2N", "space_group": "P4/mmm", "property": "relaxed structure and formation energy", "method": {"name": "r²SCAN", "program": "dft", "known_error": "On oxides and halides in our tests, it missed measured formation enthalpies by 0.07 eV per atom and volumes by 1% on average. Its competing phases and elements may have used any of our builds. Put on one zero, their energies agreed within 0.13 meV per atom in nine of ten, but about one magnetic run in fifty ended in another state."}, "notes": ["A learned potential took the relaxation's first steps, and DFT finished it. No distortion of lower symmetry was looked for, except any that an order of spins or orbitals brings, so the crystal may be unstable against one.", "The hull is built from a list of measured and predicted phases of these elements, in the same method. Most of those were relaxed by a learned potential and then loosely by DFT, which in a few left the potential's cell as it was.", "In our tests the cohesive energies of 22 transition metals missed by 0.4 eV per atom on average, and a compound carries its elements' errors in proportion.", "The formation energy is relative to bcc Ba, bcc Nb, O₂ molecules and N₂ molecules.", "The relaxed crystal is itself among the listed phases, one from the Materials Project."], "caution": "Some of these results are doubtful; see the notes after them.", "structure": {"cell": {"a": 4.117, "c": 4.098}, "sites": [["Ba", "1a", 0, 0, 0], ["Nb", "1d", 0.5, 0.5, 0.5], ["O", "2e", 0, 0.5, 0.5], ["N", "1c", 0.5, 0.5, 0]], "relaxed_in": "r²SCAN", "before_relaxation": {"source": "a calculated one from the Materials Project", "space_group": "P4/mmm", "cell": {"a": 4.169, "c": 4.151}, "sites": [["Ba", "1a", 0, 0, 0], ["Nb", "1d", 0.5, 0.5, 0.5], ["O", "2e", 0, 0.5, 0.5], ["N", "1c", 0.5, 0.5, 0]]}}, "values": {"formation_energy_eV_per_atom": -2.458, "energy_above_hull_meV_per_atom": 88, "cohesive_energy_eV_per_atom": 6.25, "band_gap_eV": 0.24, "gap_is_direct": true, "least_direct_gap_eV": 0.24, "density_g_per_cm3": 6.6, "volume_Å3_per_atom": 13.89, "magnetic_order": "none", "dimensions_of_bonding": 3, "is_polar": false, "nearest_neighbours_Å": {"Nb–N": 2.05, "Nb–O": 2.06, "Ba–O": 2.9}, "neighbours": {"Ba": "8 O at 2.90 Å and 4 N at 2.91 Å [BaO₈N₄ cuboctahedron]", "Nb": "2 N at 2.05 Å and 4 O at 2.06 Å [NbN₂O₄ octahedron]", "O": "2 Nb at 2.06 Å (180° apart) and 4 Ba at 2.90 Å", "N": "2 Nb at 2.05 Å (180° apart) and 4 Ba at 2.91 Å"}, "shortest_distances_of_other_pairs_Å": {"Ba–Nb": 3.56}, "lowest_mixture_of_other_formulas": [{"formula": "Ba5Nb4O15", "space_group": "P-3m1", "share_of_atoms": 0.533, "formation_energy_eV_per_atom": -3.21, "structure_is_from": "the Materials Project"}, {"formula": "BaNb2N4", "space_group": "Pa-3", "share_of_atoms": 0.311, "formation_energy_eV_per_atom": -1.197, "structure_is_from": "the Materials Project"}, {"formula": "Ba2NbO3N", "space_group": "Cmcm", "share_of_atoms": 0.156, "formation_energy_eV_per_atom": -2.657, "structure_is_from": "OQMD"}], "energy_above_that_mixture_meV_per_atom": 40}, "measured": ["Measured on BaNbO2N (alloy, Pm-3m): band gap 1.8 eV (optical absorption edge).", "Measured on BaNbO2N (Pm-3m): band gap 2.0 eV (powder, diffuse reflectance)."], "notes_on_the_results": {"notes": ["With a gap as narrow as this crystal's, r²SCAN can put the wrong valley lowest, as it does in Ge.", "Through its 8 O and 4 N, Ba shares faces with 6 Ba and 8 Nb, and corners with 12 Ba. Through its 4 O and 2 N, Nb shares faces with 8 Ba, and corners with 6 Nb (Nb–N/O–Nb 180°).", "The crystal lies 88 meV per atom above another structure of this formula, one from our own calculations in space group Pmc2_1. That structure has a formation energy of −2.546 eV per atom and 14.4 Å³ per atom, and is listed with 10 atoms in its primitive cell. On its own mesh of k-points, that structure's gap is 2.0 eV in r²SCAN.", "No moments survive from a start with parallel spins.", "The band gap is direct, at Γ.", "In r²SCAN, a gap as narrow as this crystal's is often half the real one, or less."]}, "run_times": {"relaxation_and_ground_state": ["The learned potential PET-MAD, first guess at the structure, which DFT may not use (5 atoms): 14 s on 4 vCPUs (AMD EPYC).", "r²SCAN single point, 5 runs (5 atoms): from 4 s (180 k-points, spin-polarised, light settings) to 6 s (588 k-points) on 4 vCPUs, summing to 25 s.", "r²SCAN relaxation (5 atoms, 250 k-points, 4 steps): 6 s on 4 vCPUs (Intel Xeon Platinum 8488C).", "r²SCAN single point with band energies, 2 runs (5 atoms, 320 k-points): 6 s (bands at 3 k-points) and 18 s (bands at 168 k-points) on 4 vCPUs.", "Together these used 4.6 vCPU-minutes."]}}